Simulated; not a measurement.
{"formula": "KSrPuF6", "space_group": "P-31c", "property": "a calculation that gave no result", "of": {"calculation": "a core-hole calculation", "settings": {"element": "Pu", "functional": "hse06"}}, "method": {"name": "a core-hole calculation in HSE06, for the crystal as relaxed in r²SCAN", "program": "dft"}, "notes": ["The remaining notes are on the crystal's structure and ground state.", "A partly filled 5f shell has several states in r²SCAN, and a calculation can end in one that is up to 0.1 eV per atom above the lowest, with another gap and another ranking of the magnetic orders.", "r²SCAN puts the filled 5f levels of plutonium too high and the empty ones too low, so the real gap may be much wider than r²SCAN's, as it was by 1.5 to 2 eV in our tests of three dioxides.", "With spin–orbit coupling a gap in r²SCAN is usually too narrow, so it needn't be nearer the real one than the gap without.", "r²SCAN can choose the wrong magnetic order, or give one to a crystal that really has none."], "caution": "The crystal's structure or ground state is in some doubt; see the notes after the results.", "structure": {"cell": {"a": 6.514, "c": 9.605}, "sites": [["K", "2b", 0, 0, 0], ["Sr", "2c", "1/3", "2/3", 0.25], ["Pu", "2d", "2/3", "1/3", 0.25], ["F", "12i", 0.0143, 0.3675, 0.6355]], "relaxed_in": "r²SCAN", "starting_structure": "a calculated one from the Alexandria database"}, "ground_state": {"method": "r²SCAN", "program": "dft", "energy_above_hull_meV_per_atom": 154, "magnetic_order": "ferromagnetic", "kind_of_order_is_decided_in_this_method": false}, "notes_on_the_results": {"notes": ["It was stopped before it finished.", "The remaining notes are on the crystal's structure and ground state.", "The ground state's moments on plutonium are the spins alone, without the orbital moments that spin–orbit coupling brings. The real moments on plutonium, and their order, may be quite different, or they may vanish.", "The magnetic order is undecided, since the lowest states are too close to rank with confidence.", "A distortion to a lower symmetry strains the crystal by up to 0.5% and shifts atoms by up to 0.02 Å, which is averaged out in the structure that is given."]}, "run_times": {"this_calculation": ["HSE06 single point (18 atoms, 24 k-points, spin-polarised): 5.5 min on 16 vCPUs (Intel Xeon).", "PBEsol+U DFPT permittivity and Born charges with their ground state (18 atoms, 63 k-points, spin-polarised): 3.4 min on 16 vCPUs (AMD EPYC).", "pydefect, image-charge correction: 2 s on 4 vCPUs (Intel Xeon).", "HSE06 ΔSCF core-level binding energy from a ground state and a core-hole run, unfinished (54 atoms, 8 k-points, spin-polarised): 6.0 h on 32 vCPUs (Intel Xeon).", "Together these used 194 vCPU-hours."]}}